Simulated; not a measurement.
{"formula": "MnFe3", "space_group": "P6_3/mmc", "property": "pair of antisites", "of": {"defect": "Fe and Mn on each other's sites", "charge": 0}, "method": {"name": "r²SCAN supercell, relaxed in a fixed cell", "program": "dft", "known_error": "It wasn't checked against measurement; in our tests larger cells changed it by up to 0.52 eV, and may change it by more where the two atoms aren't neighbours or leave their sites."}, "notes": ["Two nearby atoms of unlike elements, from among Fe and Mn, were exchanged in a ferrimagnetic supercell of 64 atoms that repeats every 9.8 Å, and all atoms were relaxed in the fixed cell.", "An element's sites are numbered in the order in which the structure lists them.", "The remaining notes are on the crystal's structure and ground state.", "r²SCAN puts the magnetic metals Cr, Fe and Co too low in energy beside many of their compounds, so one that has been made can seem unstable, most of all where that element is among its competing phases.", "r²SCAN can give a metal moments that are too large, or that the real one lacks, and can choose the wrong order."], "caution": "The crystal's structure or ground state is in some doubt; see the notes after the results.", "values": {"energy_to_exchange_two_nearby_atoms_eV": 0.0}, "structure": {"cell": {"a": 5.142, "c": 8.363}, "sites": [["Mn", "2a", 0, 0, 0], ["Mn", "2c", "1/3", "2/3", 0.25], ["Fe", "6g", 0.5, 0, 0], ["Fe", "6h", 0.8242, 0.6484, 0.25]], "relaxed_in": "r²SCAN", "starting_structure": "a calculated one from the Alexandria database"}, "ground_state": {"method": "r²SCAN", "program": "dft", "energy_above_hull_meV_per_atom": 127, "magnetic_order": "ferrimagnetic"}, "notes_on_the_results": {"notes": ["The cheapest pair is Fe2–Mn2 (2.57 Å), whose exchange takes 0.00 eV.", "The mean distance to the atoms that were nearest to each site goes from 2.57 to 2.59 Å with Mn on Fe2's site (3 Mn and 9 Fe) and from 2.57 to 2.57 Å with Fe on Mn2's site (11 Fe and 1 Mn).", "The exchanged atoms' moments: Mn +3.2 μB, against −3.8 on its own site; Fe +3.1 μB, against +2.4 on its own site. Each is counted in a sphere whose size follows the atom's shortest bond, so part of a change can come from that. It changes the crystal's net moment by +10.01 μB.", "A learned potential (PET-OMat) gave DFT its first guesses, and found no other low minimum by pushing the atoms around this pair, leaving aside any in which it goes back. Also relaxed: Fe1–Mn2 (2.56 Å), 0.07 eV higher; Fe2–Mn1 (2.61 Å), 0.30 eV higher; Fe1–Mn1 (2.57 Å), 0.36 eV higher. Part of that comparison is only on the relaxation's coarser k-points.", "The remaining notes are on the crystal's structure and ground state.", "Another structure of this formula, one from the Materials Project in space group P4/mmm, lies 48 meV per atom below the crystal."]}, "run_times": {"this_property": ["The learned potential PET-OMat, relaxations of a supercell with an antisite pair (64 atoms, 4 defect positions): 28 s on 16 vCPUs (AMD EPYC).", "r²SCAN relaxation in a fixed cell, 9 runs (64 atoms, 3×3×3 k-mesh, spin-polarised): from 3.1 min (4 steps) to 5.7 min (5 steps) on 16 vCPUs (Intel Xeon), summing to 39 min.", "r²SCAN single point, 11 runs (spin-polarised): from 52 s (16 atoms, 864 k-points) to 12 min (64 atoms, 6×6×6 k-mesh) on 16 vCPUs (Intel Xeon), summing to 47 min.", "r²SCAN single point (16 atoms, 108 k-points, spin-polarised): 24 s on 4 vCPUs (Intel Xeon).", "Together these used 23 vCPU-hours.", "Its runs, timed or not, include those on the perfect crystal."]}}